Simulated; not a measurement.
{"formula": "TiCrMn", "space_group": "Amm2", "property": "magnetic ground state among collinear orders", "method": {"name": "r²SCAN", "program": "dft", "known_error": "On metals of V to Ni other than oxides and halides in our tests, it told rightly whether a magnet has a net moment or is an antiferromagnet in 82 of 96, made strong magnets' net moments 14% too large on average, and gave moments to 13 of 22 that have no magnetic order. Its competing phases and elements may have used any of our builds. Put on one zero, their energies agreed within 0.13 meV per atom in nine of ten, but about one magnetic run in fifty ended in another state."}, "notes": ["The moments are spins alone, and a site's is that within a sphere whose radius is about 0.4 of its atom's shortest bond.", "A label such as Ti1 counts that element's sites, in the structure's order.", "r²SCAN puts the magnetic metals Cr, Fe and Co too low in energy beside many of their compounds, so one that has been made can seem unstable, most of all where that element is among its competing phases.", "Plain r²SCAN's moments in the antiferromagnetic metals that we tested were about right where the measured ones are large, but 1 to 2 μB too high where those are about 2 μB or less. Plain r²SCAN also gives moments, small or large, to many metals that have no magnetic order."], "caution": "Some of these results are doubtful; see the notes after them.", "structure": {"cell": {"a": 7.786, "b": 4.933, "c": 8.542}, "sites": [["Ti", "4c", 0.1836, 0, 0], ["Ti", "4c", 0.313, 0, 0.3213], ["Cr", "4c", 0.2502, 0, 0.6613], ["Cr", "4d", 0, 0.2443, 0.2496], ["Mn", "2a", 0, 0, 0.4902], ["Mn", "2b", 0.5, 0, 0.8359], ["Mn", "4e", 0.5, 0.2466, 0.0755]], "relaxed_in": "r²SCAN", "starting_structure": "a calculated one from the Materials Project"}, "values": {"magnetic_order": "antiferromagnetic", "kind_of_order_is_decided_in_this_method": true, "net_moment_μB_per_formula_unit": 0.0, "site_moments_μB": {"Ti1": [0.33, -0.33], "Ti2": [0.26, -0.26], "Cr1": [1.71, -1.71], "Cr2": [1.06, -1.06], "Mn1": [2.21, -2.21], "Mn2": [2.54, -2.54], "Mn3": [2.46, -2.46]}, "list_of_orders": [{"order": "spins opposed in all of the Cr1–Cr2 pairs at 2.38 Å, all of the Cr1–Mn1 pairs at 2.38 Å, all of the Cr1–Mn3 pairs at 2.41 Å, all of the Cr1–Mn2 pairs at 2.42 Å and none of the Cr2–Mn1 pairs at 2.47 Å", "energy_meV_per_magnetic_atom": 0}, {"order": "the ground state's order (spins opposed in all of the Cr1–Cr2 pairs at 2.38 Å, all of the Cr1–Mn1 pairs at 2.38 Å, all of the Cr1–Mn3 pairs at 2.41 Å, all of the Cr1–Mn2 pairs at 2.42 Å and all of the Cr2–Mn1 pairs at 2.47 Å)", "energy_meV_per_magnetic_atom": 24}, {"order": "spins opposed in all of the Cr1–Cr2 pairs at 2.38 Å, all of the Cr1–Mn1 pairs at 2.38 Å, all of the Cr1–Mn3 pairs at 2.41 Å, none of the Cr1–Mn2 pairs at 2.42 Å and all of the Cr2–Mn1 pairs at 2.47 Å", "energy_meV_per_magnetic_atom": 77}]}, "ground_state": {"method": "r²SCAN", "program": "dft", "energy_above_hull_meV_per_atom": 72}, "notes_on_the_results": {"notes": ["By their coarse meshes of k-points, the list's energies can be several meV off.", "Spins are opposed in all of the Mn2–Mn3 pairs at 2.38 Å and in all of the Cr2–Mn1 pairs at 2.38 Å.", "This is the lowest state found from 70 collinear starts. The list's distances and energies, per Cr or Mn atom, are from rougher runs with fewer k-points, on the structure relaxed from parallel spins. With the two compared states relaxed and with the full k-points, this state lies 5.8 meV per Cr or Mn atom below the state that parallel spins led to. The order that is lowest in the list ends 5.8 meV per Cr or Mn atom above this one. Some spins of a parallel start turned over by themselves, so there is no relaxed parallel state to compare with. The list leaves out further states, from +77 up.", "This order ends lower than in the list, after a relaxation that strains the crystal by up to 3.4% and shifts atoms by up to 0.06 Å."]}}